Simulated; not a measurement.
{"formula": "BaZrO3", "space_group": "Pm-3m", "property": "the elastic constants, and the bulk, shear and Young's moduli", "method": {"name": "small strains, starting from the crystal as relaxed in LAK", "program": "VASP 6.6.1", "run_in": "LAK", "as_run": ["VASP strained the relaxed crystal, in LAK."], "in_general": "The cell is strained slightly along each independent direction, its atoms are relaxed, and the elastic constants are read from the stresses, in the ground state's own method and magnetic order. The moduli are Hill's means for a dense polycrystal at 0 K. They say how a perfect crystal gives at first, and nothing of when it yields or breaks. Our DFT code, VASP or ABINIT gives the forces and stresses, and our own scripts fit the constants to them. Outside our DFT code they also relax the atoms, and they correct VASP's stress for its cutoff."}, "notes": ["VASP strained the relaxed crystal, in LAK."], "values": {"bulk_modulus_in_GPa": 159, "shear_modulus_in_GPa": 98, "Young's_modulus_in_GPa": 244}, "structure": {"cell": {"a": 4.24}, "sites": [["Ba", "1a", 0, 0, 0], ["Zr", "1b", 0.5, 0.5, 0.5], ["O", "3c", 0, 0.5, 0.5]], "relaxed_in": "LAK", "starting_structure": "a measured one from the Crystallography Open Database"}, "notes_on_the_results": {"notes": ["Elastic constants in GPa (atoms relaxed under strains of about 1%): C₁₁ = 304, C₁₂ = 86.7, C₄₄ = 91.8.", "A polycrystal, by Hill's mean: bulk modulus 159 GPa, shear modulus 98.2 GPa, Young's modulus 244 GPa, Poisson's ratio 0.24."]}, "run_times": {"this_calculation": ["The learned potential PET-OMat, finite-difference Hessian to precondition DFT's relaxation, 2 runs (5 atoms): 1 s each on 4 vCPUs (AMD EPYC).", "VASP, LAK relaxation in a fixed cell for the elastic constants, 2 runs (5 atoms, 256 k-points, 1 step): 75 s each on 4 vCPUs (AMD EPYC).", "Together these used 10 vCPU-minutes."]}}